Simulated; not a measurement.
{"formula": "(H3O)2SO4·6H2O", "space_group": "Cc", "property": "band gap", "method": {"name": "HSE06, without phonons or spin–orbit coupling, but for the values that name the coupling", "program": "dft", "known_error": "In our tests on crystals of molecules or rare-gas atoms, HSE06's gap was 2 to 4.6 eV narrower than our G₀W₀'s and 3.8 narrower than one measured band gap, though 0.3 above one edge of absorption."}, "notes": ["Coordinates of k are in the reciprocal axes of the conventional cell."], "structure": {"cell": {"a": 10.336, "b": 10.328, "c": 11.463, "beta": 116.11}, "sites": [["H", "4a", 0, 0.009, 0], ["H", "4a", 0.0035, 0.2943, 0.2564], ["H", "4a", 0.0156, 0.3823, 0.8191], ["H", "4a", 0.0453, 0.4887, 0.5969], ["H", "4a", 0.0691, 0.3575, 0.537], ["H", "4a", 0.0769, 0.0151, 0.1976], ["H", "4a", 0.1564, 0.1571, 0.5667], ["H", "4a", 0.1604, 0.0612, 0.0574], ["H", "4a", 0.1735, 0.2599, 0.8886], ["H", "4a", 0.2063, 0.3903, 0.8382], ["H", "4a", 0.223, 0.2441, 0.4945], ["H", "4a", 0.2919, 0.2366, 0.0958], ["H", "4a", 0.348, 0.263, 0.7031], ["H", "4a", 0.3467, 0.1343, 0.0263], ["H", "4a", 0.3634, 0.1386, 0.3385], ["H", "4a", 0.456, 0.0081, 0.3986], ["H", "4a", 0.473, 0.4516, 0.2538], ["H", "4a", 0.5032, 0.3863, 0.7747], ["S", "4a", 0.2637, 0.3704, 0.2967], ["O", "4a", 0.0508, 0.0182, 0.2736], ["O", "4a", 0.0967, 0.0017, 0.5727], ["O", "4a", 0.1088, 0.394, 0.2139], ["O", "4a", 0.1313, 0.3235, 0.8167], ["O", "4a", 0.1955, 0.2441, 0.5663], ["O", "4a", 0.2587, 0.1721, 0.0256], ["O", "4a", 0.2797, 0.2497, 0.3725], ["O", "4a", 0.3259, 0.4819, 0.3848], ["O", "4a", 0.3419, 0.3536, 0.2155], ["O", "4a", 0.4217, 0.0699, 0.321], ["O", "4a", 0.446, 0.2703, 0.7763], ["O", "4a", 0.4993, 0.071, 0.0229]], "relaxed_in": "r²SCAN+rVV10", "starting_structure": "a calculated one from the Materials Project"}, "values": {"band_gap_eV": 7.15, "gap_type": "indirect", "valence_top_at": "zone-boundary point k = (0.5, 0.5, −0.5)", "conduction_bottom_at": "Γ", "least_direct_gap_eV": 7.2, "least_direct_gap_at": "Γ", "band_gap_with_spin_orbit_eV": 7.15}, "ground_state": {"method": "r²SCAN+rVV10", "program": "dft", "energy_above_hull_meV_per_atom": 1, "band_gap_eV": 5.83, "magnetic_order": "none"}, "notes_on_the_results": {"notes": ["Spin–orbit coupling doesn't change the gap in r²SCAN on this structure, and so is taken not to change HSE06's."]}, "run_times": {"this_property": ["HSE06 single point with band energies (62 atoms, 9 k-points, bands at 5 k-points): 32 s on 16 vCPUs (AMD EPYC).", "r²SCAN single point, 2 runs (62 atoms): 13 s (24 k-points) and 25 s (72 k-points) on 16 vCPUs (AMD EPYC).", "r²SCAN single point with band energies, 2 runs (62 atoms, 24 k-points): 19 s (bands at 27 k-points) and 29 s (bands at 52 k-points) on 16 vCPUs (AMD EPYC).", "r²SCAN+SOC single point with band energies (62 atoms, 24 k-points, with a search for the band edges over many further k-points): 2.1 min on 16 vCPUs (AMD EPYC).", "Together these used 65 vCPU-minutes.", "Of these, the runs added for a study of the band edges with spin–orbit coupling (methods run: r²SCAN, r²SCAN+SOC) used 57 vCPU-minutes.", "A calculation may also rest on runs that weren't added for it."]}}